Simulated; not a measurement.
{"formula": "Y6PN2S2", "space_group": "C2/m", "property": "electric field gradients and quadrupole couplings", "method": {"name": "r²SCAN", "program": "dft", "known_error": "In our tests on 74 crystals, 83 quadrupole couplings of various elements lay typically 10% from the measured ones, and within 25% four times in five, though small ones can be far off."}, "notes": ["The gradients are for atoms at rest. Vzz is the tensor's principal value of largest size. A coupling is the size of eQVzz/h, for the isotope's tabulated quadrupole moment Q (Stone, IAEA, INDC(NDS)-0833, 2021). A site's number counts its element's sites in the structure's order."], "caution": "Some of these results are doubtful; see the notes after them.", "structure": {"cell": {"a": 6.422, "b": 11.212, "c": 6.507, "beta": 109.07}, "sites": [["Y", "4i", 0.2219, 0, 0.7177], ["Y", "8j", 0.2443, 0.1762, 0.2767], ["P", "2a", 0, 0, 0], ["N", "4h", 0, 0.1659, 0.5], ["S", "4g", 0, 0.3387, 0]], "relaxed_in": "r²SCAN", "starting_structure": "a calculated one from the Alexandria database"}, "values": {"sites": {"Y1": {"Vzz_1e21_V_per_m2": 1.55, "asymmetry": 0.63}, "Y2": {"Vzz_1e21_V_per_m2": 4.91, "asymmetry": 0.76}, "P": {"Vzz_1e21_V_per_m2": 1.82, "asymmetry": 0.93}, "N": {"Vzz_1e21_V_per_m2": -0.69, "asymmetry": 0.01, "Vzz_axis": "at 24° to its shortest bond (to Y)", "isotope": "14N", "quadrupole_coupling_size_MHz": 0.339, "highest_NQR_line_MHz": 0.255}, "S": {"Vzz_1e21_V_per_m2": 2.12, "asymmetry": 0.32, "isotope": "33S", "quadrupole_coupling_size_MHz": 3.56, "highest_NQR_line_MHz": 1.81}}}, "ground_state": {"method": "r²SCAN", "program": "dft", "energy_above_hull_meV_per_atom": 82, "magnetic_order": "none"}, "notes_on_the_results": {"notes": ["By Löwdin's projections, N's p orbital along the axis of Vzz holds 1.43 electrons, and the two across it 1.41 each on average. These counts move charge from anions to cations, so they compare only between sites with like neighbours, and to about 0.03 electron. In our tests an imbalance of under 0.2 electron followed the gradient poorly.", "At Y1, Y2, P and S, a coarser mesh of k-points may change the gradient by up to a quarter, or by 0.04 × 10²¹ V/m² where it is small.", "Where the asymmetry is near 1, Vzz's sign and axis say little."]}, "run_times": {"this_property": ["r²SCAN single point with electric field gradients, 2 runs (11 atoms): 17 s (840 k-points) and 25 s (448 k-points) on 16 vCPUs (Intel Xeon).", "r²SCAN single point (11 atoms, 448 k-points): 23 s on 16 vCPUs (Intel Xeon).", "Together these used 17 vCPU-minutes."]}}